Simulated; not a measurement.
{"formula": "C9H4N2O4Pb", "space_group": "P2_1/c", "property": "electric field gradients and quadrupole couplings", "method": {"name": "r²SCAN+rVV10", "program": "dft", "known_error": "In our tests on 74 crystals, 83 quadrupole couplings of various elements lay typically 10% from the measured ones, and within 25% four times in five, though small ones can be far off."}, "notes": ["The gradients are for atoms at rest. Vzz is the tensor's principal value of largest size. A coupling is the size of eQVzz/h, for the isotope's tabulated quadrupole moment Q (Stone, IAEA, INDC(NDS)-0833, 2021). A site's number counts its element's sites in the structure's order.", "Spin–orbit coupling is left out, which can move the gradients at and beside Pb. In our tests it moved some heavy elements' by next to nothing, and Bi's in Bi₂Se₃ by over half.", "We haven't compared a gradient at Pb with measurement, so the known error doesn't cover it.", "Our tests had no ²H, and no ¹⁴N in a molecule. Where water or a CH₃, NH₃ or NH₄ group turns, a measured coupling is an average, and can be far smaller.", "The remaining notes are on the crystal's structure and ground state.", "The gap in r²SCAN+rVV10 is typically 20 to 30% too narrow, by our tests."], "caution": "Some of these results are doubtful; see the notes after them.", "values": {"sites": {"Pb": {"Vzz_1e21_V_per_m2": -22.5, "asymmetry": 0.31}, "C1": {"Vzz_1e21_V_per_m2": 3.9, "asymmetry": 0.34}, "C2": {"Vzz_1e21_V_per_m2": 2.25, "asymmetry": 0.13}, "C3": {"Vzz_1e21_V_per_m2": 2.15, "asymmetry": 0.31}, "C4": {"Vzz_1e21_V_per_m2": -2.28, "asymmetry": 0.32}, "C5": {"Vzz_1e21_V_per_m2": 1.92, "asymmetry": 0.31}, "C6": {"Vzz_1e21_V_per_m2": 3.62, "asymmetry": 0.35}, "C7": {"Vzz_1e21_V_per_m2": -2.54, "asymmetry": 0.13}, "C8": {"Vzz_1e21_V_per_m2": -2.86, "asymmetry": 0.56}, "C9": {"Vzz_1e21_V_per_m2": 2.42, "asymmetry": 0.17}, "O1": {"Vzz_1e21_V_per_m2": -13.3, "asymmetry": 0.47, "isotope": "17O", "quadrupole_coupling_size_MHz": 8.22, "highest_NQR_line_MHz": 2.37}, "O2": {"Vzz_1e21_V_per_m2": -12.8, "asymmetry": 0.59, "isotope": "17O", "quadrupole_coupling_size_MHz": 7.9, "highest_NQR_line_MHz": 2.24}, "O3": {"Vzz_1e21_V_per_m2": -12.9, "asymmetry": 0.67, "isotope": "17O", "quadrupole_coupling_size_MHz": 8.01, "highest_NQR_line_MHz": 2.24}, "O4": {"Vzz_1e21_V_per_m2": -13.2, "asymmetry": 0.4, "isotope": "17O", "quadrupole_coupling_size_MHz": 8.15, "highest_NQR_line_MHz": 2.37}, "N1": {"Vzz_1e21_V_per_m2": -4.62, "asymmetry": 0.82, "Vzz_axis": "at 51° to its shortest bond (to C)", "isotope": "14N", "quadrupole_coupling_size_MHz": 2.29, "highest_NQR_line_MHz": 2.18}, "N2": {"Vzz_1e21_V_per_m2": -4.43, "asymmetry": 0.69, "Vzz_axis": "at 86° to the line to its nearest atom, an H", "isotope": "14N", "quadrupole_coupling_size_MHz": 2.19, "highest_NQR_line_MHz": 2.02}, "H1": {"Vzz_1e21_V_per_m2": 2.82, "asymmetry": 0.07, "isotope": "2H", "quadrupole_coupling_size_MHz": 0.195, "highest_NQR_line_MHz": 0.15}, "H2": {"Vzz_1e21_V_per_m2": 2.52, "asymmetry": 0.09, "isotope": "2H", "quadrupole_coupling_size_MHz": 0.174, "highest_NQR_line_MHz": 0.135}, "H3": {"Vzz_1e21_V_per_m2": 2.91, "asymmetry": 0.05, "isotope": "2H", "quadrupole_coupling_size_MHz": 0.201, "highest_NQR_line_MHz": 0.153}, "H4": {"Vzz_1e21_V_per_m2": 2.57, "asymmetry": 0.19, "isotope": "2H", "quadrupole_coupling_size_MHz": 0.178, "highest_NQR_line_MHz": 0.142}}}, "structure": {"cell": {"a": 13.052, "b": 9.532, "c": 6.658, "beta": 100.77}, "sites": [["Pb", "4e", 0.1232, 0.1303, 0.1776], ["C", "4e", 0.1018, 0.0239, 0.6944], ["C", "4e", 0.171, 0.7202, 0.2277], ["C", "4e", 0.1912, 0.5773, 0.2378], ["C", "4e", 0.2562, 0.6893, 0.761], ["C", "4e", 0.2944, 0.5246, 0.2864], ["C", "4e", 0.3135, 0.1289, 0.8272], ["C", "4e", 0.3586, 0.742, 0.8006], ["C", "4e", 0.3615, 0.512, 0.799], ["C", "4e", 0.3793, 0.6153, 0.3159], ["O", "4e", 0.0401, 0.0286, 0.8203], ["O", "4e", 0.0923, 0.1003, 0.538], ["O", "4e", 0.2421, 0.1972, 0.8946], ["O", "4e", 0.3974, 0.1819, 0.8017], ["N", "4e", 0.2611, 0.5446, 0.7625], ["N", "4e", 0.4232, 0.6265, 0.8249], ["H", "4e", 0.0918, 0.7605, 0.1937], ["H", "4e", 0.3903, 0.0952, 0.3075], ["H", "4e", 0.4581, 0.5758, 0.3592], ["H", "4e", 0.5014, 0.6305, 0.8153]], "relaxed_in": "r²SCAN+rVV10", "starting_structure": "a measured one from the Crystallography Open Database"}, "ground_state": {"method": "r²SCAN+rVV10", "program": "dft", "energy_above_hull_meV_per_atom": 168, "magnetic_order": "none"}, "notes_on_the_results": {"notes": ["By Löwdin's projections, N1's p orbital along the axis of Vzz holds 1.46 electrons, and the two across it 1.24 each on average; N2's p orbital along the axis of Vzz holds 1.49 electrons, and the two across it 1.25 each on average. These counts move charge from anions to cations, so they compare only between sites with like neighbours, and to about 0.03 electron. In our tests such counts followed large changes of a gradient, but not always those of about 10%.", "Where the asymmetry is near 1, Vzz's sign and axis say little."]}, "run_times": {"this_property": ["r²SCAN+rVV10 single point with electric field gradients (80 atoms, 48 k-points): 37 s on 16 vCPUs (AMD EPYC).", "r²SCAN+rVV10 single point (80 atoms, 48 k-points): 55 s on 16 vCPUs (AMD EPYC).", "Together these used 25 vCPU-minutes."]}}